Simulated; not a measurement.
{"step": "Al(N(CH3)2)Cl* → Al(N(CH3)2)* + Cl*", "face": "IrAl(110)", "about": "Part of a network of reactions for the thermal atomic layer deposition of IrAl on itself. The slab was cut from the crystal at rev-vdW-DF2's lattice (a = 3.006 Å), and is 6.5 Å thick, with its lowest 50% of atoms held and Al and Ir outermost. In rev-vdW-DF2 it had the lowest surface energy, by only 1 to 3%, of 8 endings of 5 low-index faces that aren't polar, each in its smallest cell, at chemical potentials midway between those of the film's equilibria with its two neighbouring solids. In rev-vdW-DF2's tests of this slab with Cl, CO and an adatom, a finer k-mesh than the energies' moved an energy of adsorption by up to 0.04 eV (2.2%), a wider cell (where the site was the same) by 0.02 eV (1.0%), and more held layers by 0.08 eV (4.1%), where the percentages are of those energies' mean size.", "method": "Plane-wave PAW DFT in our DFT code. rev-vdW-DF2 made the structures and vibrations, from starts that learned potentials proposed, and r²SCAN+rVV10, optB88-vdW and RPBE are single points on those structures. optB88-vdW is close kin to rev-vdW-DF2, so their agreement shows little, and RPBE has no dispersion, so it binds large fragments too weakly. A star marks what is adsorbed. Each fragment is alone in its cell on a clean face, where a film that grows is crowded and rough. Energies are electronic, with no zero-point energy unless they say so. The slab is Al32Ir32, with its lowest 32 atoms held, in a cell of 1.02 nm² by 25 Å, with a dipole correction. Its k-mesh is 2×2 shifted for structures and 3×3 for energies, which are extrapolated from a Gaussian smearing of 0.2 eV. Each energy had a search for lower electronic states. rev-vdW-DF2's also tested for a magnet, and the other methods have spin only where it found one. Wavenumbers are with the slab held still, so by the reduced mass the stretch of a bond to one of its atoms is too low, by up to about half where that atom is much the lighter. Reactants and products are each at their lowest found, and apart, from runs that aren't among those timed here. Atoms count as bonded within 1.22 times the sum of their covalent radii plus 0.1 Å, and hollows of different stacking aren't told apart.", "search": "The learned potential PET-MAD began 18 scans and 40 guesses with the bonds half made, and refined the lowest, which it also tried at 24 other places. Another learned potential climbed from 32 copies of the lowest tops. DFT tried 3 of the lowest paths, and a lower one may exist. Moves between sites and conformers are taken to be faster than the step. One calculator jumped between all these structures, which is the likely cause of any warning on its trajectory's energy.", "known_errors": ["Against 15 barriers of small molecules on Ru, Rh, Ir and NiAl, derived from measurements (three are those of functionals that match molecular beams, one of them RPBE), the mean absolute error was 0.41 eV (46% of the mean size) in rev-vdW-DF2, 0.50 (55%) in r²SCAN+rVV10, 0.35 (39%) in optB88-vdW and 0.16 (18%) in RPBE. On average rev-vdW-DF2 put the 7 from the gas 0.56 eV (77%) too low, the 5 splittings on the surface 0.29 eV (31%) too low and the 3 recombinations 0.28 eV (22%) too high. In rev-vdW-DF2, 29 differences between them of over 0.2 eV (0.87 on average) were 58% off, and 86% had the right sign. So rev-vdW-DF2 missed our pass mark (0.2 eV and 25%, with differences under 50% off and 85% right in sign). RPBE met it. Trends between faces are barely tested. No measured case had a halogen, a precursor or a large ligand, or was on Mo or a silicide.", "In all 26 whole reactions that were checked against tabulated enthalpies (of metal halides, carbonyls and RuO₄), all four methods put the way from the gaseous precursor to the film too far uphill, by a mean 1.6 to 1.9 eV a molecule (47% to 57% of the mean size). Their spread doesn't show this error, and how it's shared among the steps is unknown.", "A random 162 steps were searched again on PET-MAD alone, about three times as hard and from another seed. In rev-vdW-DF2 its top was over 0.1 eV lower (about 14% of a typical barrier) in 24, and that much higher in 11. Only 10 of the lower ones were converged saddles that lead to the products, and those were at most 0.5 eV lower.", "As a test of the program alone, VASP made r²SCAN+rVV10 single points on the same structures for 1099 steps of smaller fragments without spin. Its barriers differed from our DFT code's by a mean 0.004 eV (0.6% of their mean size), and by at most 0.03."], "outcome": "The top is a saddle that was converged on DFT's forces, with a negative curvature along its mode. DFT relaxations from its two sides gave the structures before and after it. Those could stop at 0.05 eV/Å, so either may be a shelf and no true minimum.", "top_above_the_reactants_eV": {"rev-vdW-DF2": 0.86, "r²SCAN+rVV10": 0.85, "optB88-vdW": 0.93, "RPBE": 0.7, "range": "0.23 eV, 28% of their mean size (0.08 eV without RPBE)"}, "reaction_energy_eV": {"rev-vdW-DF2": 0.69, "r²SCAN+rVV10": 0.65, "optB88-vdW": 0.8, "RPBE": 0.49, "range": "0.31 eV, 47% of their mean size (0.15 eV without RPBE)", "signs": "agree"}, "rates": {"about": "By transition-state theory, at kT/h over the highest in free energy of the top and the two sides, with no tunnelling, diffusion or count of equivalent paths. Where two fragments meet, a constant is per site, and is to be multiplied by both coverages. The adsorbate's atoms vibrate harmonically on a rigid slab, with imaginary modes and those under 50 cm⁻¹ raised to that, which understates the entropy of what is loosely bound.", "°C": [200, 300, 400], "forward": {"rev-vdW-DF2_zero_point_change_to_the_top_eV": -0.04, "rev-vdW-DF2_prefactor_over_the_top_at_300_°C_per_s": "3.6e+13", "log10_rate_constant_per_s": {"rev-vdW-DF2": [4.8, 6.4, 7.5], "r²SCAN+rVV10": [4.9, 6.5, 7.6], "optB88-vdW": [4.0, 5.7, 6.9], "RPBE": [6.5, 7.8, 8.7], "range": [2.5, 2.1, 1.8], "range_without_RPBE": [0.9, 0.8, 0.7]}}, "backward": {"rev-vdW-DF2_zero_point_change_to_the_top_eV": -0.01, "rev-vdW-DF2_prefactor_over_the_top_at_300_°C_per_s": "2.2e+12", "log10_rate_constant_per_s": {"rev-vdW-DF2": [10.6, 10.9, 11.2], "r²SCAN+rVV10": [10.3, 10.7, 10.9], "optB88-vdW": [11.0, 11.3, 11.4], "RPBE": [10.3, 10.7, 10.9], "range": [0.7, 0.6, 0.5], "range_without_RPBE": [0.7, 0.6, 0.5]}}}, "in_rev-vdW-DF2": {"apart": {"Al(N(CH3)2)Cl*": "Al to 2 Al and 2 Ir; N to 1 Al", "Al(N(CH3)2)*": "Al to 2 Al and 2 Ir", "Cl*": "Cl to 2 Al and 1 Ir"}, "along_the_path": {"before": {"eV_against_the_top_on_the_structures_mesh": -0.29, "parting_Al1–Cl11_Å": 2.26, "bonded": "Al to 2 Al and 2 Ir; Cl to 1 Al"}, "top": {"eV_against_the_top_on_the_structures_mesh": 0.0, "parting_Al1–Cl11_Å": 2.68, "bonded": "Al to 2 Al and 2 Ir; Cl to 1 Al"}, "after": {"eV_against_the_top_on_the_structures_mesh": -0.16, "parting_Al1–Cl11_Å": 3.39, "bonded": "Al to 2 Al and 2 Ir; Cl to 1 Al and 1 Ir"}}, "at_the_top": {"bonds_to_the_slab_Å": {"Al1–Ir(s)": [2.48, 2.52], "Al1–Al(s)": [2.75, 3.04], "Cl11–Al(s)": [2.43]}, "own_bonds_Å": {"Al1–N6": 1.79, "C2–N6": 1.45, "N6–C7": 1.45, "Al1–Cl11": 2.68}, "bader_charge_e": 0.61, "bader_charges_e": {"Al1": 2.06, "C2": 0.36, "N6": -1.4, "C7": 0.35, "Cl11": -0.74}, "work_function_eV": {"clean": 5.22, "with_it": 4.78}, "d_band_centre_of_the_bonded_atoms_when_clean_eV": -1.69, "largest_move_of_a_slab_atom_Å": 0.15, "wavenumbers_cm-1": "93i 44 51 61 81 121 140 175 186 217 223 259 282 383 642 971 1052 1072 1115 1156 1251 1396 1417 1419 1428 1445 1466 2870 2877 2901 2910 2980 3006", "structure_Å": "Al1 0.00 0.00 1.82; C2 0.48 0.69 4.58; H3 -0.24 0.49 5.40; H4 1.50 0.70 5.02; H5 0.28 1.69 4.18; N6 0.38 -0.32 3.54; C7 0.68 -1.66 4.02; H8 -0.03 -1.96 4.81; H9 1.70 -1.72 4.44; H10 0.60 -2.39 3.20; Cl11 -1.84 1.93 2.14; Al(s) -1.68 1.02 -0.11; Al(s) 1.92 -1.45 -0.05; Ir(s) -0.72 -1.40 -0.14; Ir(s) 1.02 1.03 -0.20"}}, "run_times": ["a search for a fragment's poses with the learned potential PET-MAD (75 atoms): 491 s on 16 vCPUs (AMD EPYC).", "a search for a step's saddles with the learned potential PET-MAD (75 atoms): 624 s on 16 vCPUs (Intel Xeon).", "rev-vdW-DF2 search for a saddle and its ends in our DFT code, with the learned potential PET-MAD choosing the steps (75 atoms): 590 s on 16 vCPUs (AMD EPYC).", "rev-vdW-DF2 relaxation of a slab in our DFT code (64 atoms): 18 s on 16 vCPUs (AMD EPYC).", "rev-vdW-DF2 single point on a slab in our DFT code, with a search for lower electronic states, 3 runs (64 to 75 atoms): 13 to 252 s each on 16 vCPUs (AMD EPYC).", "r²SCAN+rVV10 single point on a slab in our DFT code, with a search for lower electronic states, 2 runs (64 to 75 atoms): 79 to 120 s each on 16 vCPUs (AMD EPYC, Intel Xeon).", "optB88-vdW single point on a slab in our DFT code, with a search for lower electronic states, 2 runs (64 to 75 atoms): 30 to 39 s each on 16 vCPUs (AMD EPYC).", "RPBE single point on a slab in our DFT code, with a search for lower electronic states, 2 runs (64 to 75 atoms): 19 to 97 s each on 16 vCPUs (AMD EPYC, Intel Xeon).", "searches for saddles and their ends with a learned potential, and not DFT (75 atoms): 33 s on one shared H100.", "rev-vdW-DF2 force constants of an adsorbate by finite differences in our DFT code, 2 runs (75 atoms): 426 to 431 s each on 16 vCPUs (AMD EPYC, Intel Xeon)."]}